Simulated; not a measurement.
{"formula": "PbSbO2Br", "space_group": "Cmcm", "property": "refractive index and optical absorption", "method": {"name": "r²SCAN by independent particles, moved to HSE06's gap, without excitons, local fields, phonons or spin–orbit coupling", "program": "dft", "known_error": "In our tests on 54 crystals with direct gaps over 1.2 eV, it missed the refractive index measured below the gap by 3% on average, while Abbe numbers were about a quarter too high, and absorption near the edge was often only half the measured."}, "notes": ["If p, d or f levels of Pb and Sb form a band edge, spin–orbit coupling mixes them, which can shrink the spread between polarisations.", "The onsets share the error of HSE06's gap. In our tests on ten halides of Tl or Pb, HSE06 without spin–orbit coupling missed the measured gap by 0.3 eV on average, either way.", "In our tests on five halides of Tl or Pb, HSE06's gap with the coupling was 0.4 to 1.0 eV narrower than the measured one.", "The remaining notes are on the crystal's structure and ground state.", "The gap in r²SCAN is typically 20 to 30% too narrow, by our tests.", "With spin–orbit coupling a gap in r²SCAN is usually too narrow, so it needn't be nearer the real one than the gap without."], "caution": "Some of these results are doubtful; see the notes after them.", "structure": {"cell": {"a": 5.694, "b": 12.879, "c": 5.503}, "sites": [["Pb", "4c", 0, 0.1112, 0.25], ["Sb", "4c", 0, 0.4249, 0.25], ["O", "8e", 0.2757, 0, 0], ["Br", "4c", 0, 0.7561, 0.25]], "relaxed_in": "r²SCAN", "starting_structure": "a calculated one from the Materials Project"}, "values": {"refractive_index_at_long_wavelengths": 2.33, "electronic_permittivity": 5.42, "refractive_index_at_589_nm": 2.44, "refractive_index_at_589_nm_by_polarisation": {"along a": 2.45, "along b": 2.36, "along c": 2.5}, "birefringence_at_long_wavelengths": 0.132, "birefringence_at_589_nm": 0.138, "abbe_number": 16, "onset_of_direct_absorption_at_1_per_μm_eV": 2.99, "onset_above_band_gap_eV": 0.16, "onset_of_direct_absorption_at_10_per_μm_eV": 4.28, "direct_absorption_at_589_nm_per_μm": 0, "efficiency_of_an_ideal_solar_cell_0.5_μm_thick_by_direct_absorption_percent": 4.6}, "ground_state": {"method": "r²SCAN", "program": "dft", "energy_above_hull_meV_per_atom": 0, "magnetic_order": "none"}, "notes_on_the_results": {"notes": ["Every transition is moved up by 0.46 eV, which makes the least direct gap 2.83 eV, as in HSE06. That is also its band gap.", "The transition across r²SCAN's least direct gap, at Γ, is allowed: its Kane energy 2|p|²/m is 1.21 eV, as a mean over polarisations (0.00 along a, 3.6 along b and 0.00 along c).", "Some polarisation reaches 1 per μm at 2.85 eV, and at 3.91 eV all of them do, a spread of 1.06 eV. By axis, it is first reached at 3.88 eV along a, 2.85 eV along b and 3.91 eV along c.", "Up to 10 eV, the mean ε₂, smoothed by 0.1 eV, has a peak of 11 at 5.8 eV.", "Sunlight (AM1.5G) offers 2.9 mA/cm² above the band gap of 2.83 eV, of which a film 500 nm thick on a mirror, with no reflection at its front, absorbs 2.0. With only the radiative loss of a perfect absorber with that gap, a film's efficiency would be 4.6%.", "Spin–orbit coupling, which is left out, narrows the least direct gap by 0.16 eV, and may move the onsets by as much. The Abbe number would be lower, with the edge so near to blue light."]}, "run_times": {"this_property": ["HSE06 single point with band energies (10 atoms, 48 k-points, bands at 4 k-points): 14 s on 16 vCPUs (Intel Xeon).", "r²SCAN single point with independent-particle optics (10 atoms, 96 k-points, 48-point k-mesh for the optics, 88 bands, k·p interpolation between the k-points): 78 s on 4 vCPUs (Intel Xeon).", "r²SCAN single point with independent-particle optics (10 atoms, 96 k-points, 1 k-point for the optics, 17 empty bands): 17 s on 4 vCPUs (Intel Xeon).", "Together these used 10 vCPU-minutes."]}}